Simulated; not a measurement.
{"formula": "BeFe2Br8", "space_group": "P1", "property": "effective masses", "method": {"name": "r²SCAN+U+rVV10 without spin–orbit coupling or phonons, as the bare bands' conductivity masses, averaged over each edge's carriers at 300 K", "program": "The DFT code and BoltzTraP2 26.3.1"}, "notes": ["A carrier's mass is the harmonic mean over directions.", "The distance to the next band is the least at one k-point, among the states within 0.1 eV of the edge.", "The moments are held in their order, which a real crystal may have lost at 300 K. Another order, even of nearly the same energy, can halve or double a heavy mass.", "Values are capped at 50 mₑ. A heavier mass is only rough, and the interpolation's noise can make it far too light.", "These masses can depend strongly on the U, and with the same U two codes differed by a quarter in one of our tests. Real carriers in such a crystal may hop as small polarons, which are left out.", "The remaining notes are on the crystal's structure and ground state.", "In our tests on five chlorides and bromides, the gap in r²SCAN with a U was up to 1.5 eV too narrow.", "r²SCAN+U+rVV10 can choose the wrong magnetic order, or give one to a crystal that really has none."], "caution": "Some of these results are doubtful; see the notes after them.", "structure": {"cell": {"a": 6.533, "b": 7.77, "c": 6.747, "alpha": 88.96, "beta": 98.69, "gamma": 75.8}, "sites": [["Be", "1a", 0, 0, 0], ["Fe", "1a", 0.2618, 0.6624, 0.8484], ["Fe", "1a", 0.5145, 0.1092, 0.2526], ["Br", "1a", 0.1083, 0.7351, 0.1562], ["Br", "1a", 0.1132, 0.4657, 0.6646], ["Br", "1a", 0.122, 0.2019, 0.1726], ["Br", "1a", 0.121, -0.0295, 0.7113], ["Br", "1a", 0.6219, 0.8385, 0.4265], ["Br", "1a", 0.626, 0.5875, 0.9166], ["Br", "1a", 0.6171, 0.3362, 0.4188], ["Br", "1a", 0.6493, 0.0885, 0.9319]], "relaxed_in": "r²SCAN+U+rVV10 (U = 2.5 eV on Fe)", "starting_structure": "a guess, made by putting other elements into another crystal's structure, and relaxing or resizing it with learned potentials"}, "values": {"electron_mass_mₑ": "over 50", "electron_masses_by_direction_mₑ": {"at 9° from the normal to the bc plane": 38, "at 22° from c": "over 50", "at 22° from [011]": "over 50"}, "electron_density_of_states_mass_mₑ": 14, "effective_density_of_conduction_states_at_300_K_per_cm3": 1.3e+21, "distance_to_the_next_conduction_band_of_its_spin_eV": 0.04, "hole_mass_mₑ": 5.5, "hole_masses_by_direction_mₑ": {"at 24° from [10−1]": 3.3, "at 8° from [111]": 6.6, "at 17° from [1−11]": 11}, "hole_density_of_states_mass_mₑ": 4.4, "effective_density_of_valence_states_at_300_K_per_cm3": 2.3e+20, "distance_to_the_next_valence_band_of_its_spin_eV": 0.03}, "ground_state": {"method": "r²SCAN+U+rVV10", "program": "dft", "energy_above_hull_meV_per_atom": 60, "magnetic_order": "antiferromagnetic"}, "notes_on_the_results": {"notes": ["Electrons: 38.3 mₑ at 9° from the normal to the bc plane, 58 at 22° from c and 250 at 22° from [011], with a harmonic mean of 64. Their density-of-states mass, with all bands and valleys, is 13.6 mₑ. At the edge's own wavevector, the next band of its spin lies 0.09 eV higher. Among the states within 0.1 eV of the edge, that vertical distance falls to about 0.04 eV.", "The magnetic cell is twice as large as the crystal's primitive cell. That folds the bands, so the next band can be the same one, brought from another wavevector.", "The remaining notes are on the crystal's structure and ground state.", "The crystal's relaxation moved far from the starting structure."], "on_the_method": {"known_error": "We have no test on magnets or on bands as narrow as its electrons' and holes', whose masses depend strongly on the functional and the U, and whose real carriers often hop as small polarons."}}, "run_times": {"this_property": ["r²SCAN+U+rVV10 single point with band energies, 5 runs (22 atoms, 72 k-points, spin-polarised): from 20 s (bands at 7 k-points) to 5.0 min (bands at 320 k-points) on 16 vCPUs, summing to 13 min.", "BoltzTraP2, band interpolation and Boltzmann transport (22 atoms, 36 bands, 302 irreducible k-points): 9 s on 4 vCPUs (AMD EPYC).", "Together these used 3.4 vCPU-hours."]}}